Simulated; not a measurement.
{"material": "amorphous Sn₆₄Zn₂₅Ge₁₁ oxide", "family": "amorphous oxide semiconductors", "design": {"base": "Sn", "second": "Zn", "second_percent": 25, "third": "Ge", "third_percent": 11, "fourth": null, "fourth_percent": 0}, "nominal_atomic_percent": {"Ge": 4.0, "O": 63.64, "Sn": 23.27, "Zn": 9.09}, "method": "One cell of this glass, which learned potentials quenched from the melt and DFT then relaxed. One cell's values scatter about the glass's. Springs kept the hot anions from pairing. So fast a quench leaves more disorder than a real glass has, and the composition may really crystallise or unmix. VASP then calculated the cells in r²SCAN+rVV10 at one k-point, without spin. A cell counts as relaxed if no force is over 0.15 eV/Å. A learned potential proposes how the ions follow a strain or a field, and directions in which it slides are pinned. That can leave one cell's modulus a fifth too high. The moduli are Voigt's averages, an upper bound. Neighbours are counted within 1.32 times the cation's usual distance to its three nearest anions, and their means are over the cations. The mean bond length averages each kind of bond's median. The formation energy is from the elements' crystals and molecules, whose runs had their own cutoff and k-meshes, with no correction. The electrons' responses are plain r²SCAN's. The spectrum is of independent electrons on a finer mesh, with the empty bands raised by HSE06's shift. Tauc's line is fitted where α is 30,000 to 200,000 per cm, and no gap is given where it ends well below the cells' lowest transitions. The index is at 633 nm, from ε∞ in a finite field, with that spectrum's dispersion.", "check_against_measurements": {"summary": "Against measurements on dense films and bulk glasses of oxides and oxynitrides, this method's mean error, and its root-mean-square error in a change, were: density 1% low and 5% (45 cases); Young's modulus 18% low and 21% (29 cases); index 1% high and 3% (34 cases); dielectric constant κ 3% low and 37% (76 cases); Tauc gap 13% low and 23% (31 cases, and 1 with no value). Over amorphous materials of all sorts, they were 1% high and 2% for 50 bond lengths, and 1% high and 13% for 53 coordination numbers. No formation energy or thermal conductivity was compared.", "properties": {"density": {"bar": "met", "least_change_taken_as_resolved": "12%"}, "Young's modulus": {"bar": "missed, with an error in a change of 21% (23% among films), against a bar of 11% and 64% for predicting no change", "least_change_taken_as_resolved": "26%"}, "refractive index": {"bar": "missed, with an error in a change of 4.1% among films, against a bar of 3.5% and 19% for predicting no change", "least_change_taken_as_resolved": "7%"}, "dielectric constant κ": {"bar": "missed, with an error in a change of 37% (45% among films), against a bar of 15% and 90% for predicting no change", "least_change_taken_as_resolved": "57%"}, "mean bond length": {"bar": "missed, with an error in a change of 2.7% among films, against a bar of 2% and 22% for predicting no change", "least_change_taken_as_resolved": "4%"}, "mean coordination number": {"bar": "missed, with an error in a change of 13% (15% among films), against a bar of 10% and 69% for predicting no change", "least_change_taken_as_resolved": "17%"}}}, "atoms_in_the_cell": {"Ge": 4, "O": 63, "Sn": 23, "Zn": 9}, "density_g_per_cm3": 6.213, "youngs_modulus_gpa": 105.595, "mean_coordination": 5.417, "mean_bond_length_angstrom": 2.031, "formation_energy_ev_per_atom": -1.703, "bulk_modulus_gpa": 93.721, "shear_modulus_gpa": 40.235, "failures": [], "structure_from_the_learned_potential": {"cubic_cell_side_angstrom": 10.741, "positions_angstrom": {"Ge": [[3.02, 8.889, 0.896], [8.027, 4.893, 2.818], [0.572, 10.664, 9.836], [9.022, 8.511, 6.328]], "O": [[9.704, 0.246, 2.814], [0.305, 2.903, 3.405], [4.806, 5.843, 4.739], [4.512, 0.943, 4.202], [0.064, 9.321, 8.706], [2.943, 3.215, 4.344], [1.684, 9.131, 10.52], [3.731, 4.641, 2.153], [6.307, 1.95, 6.376], [8.383, 9.869, 7.606], [9.434, 5.616, 1.894], [8.528, 8.639, 2.798], [0.441, 8.214, 2.351], [8.609, 2.506, 7.91], [9.937, 0.921, 9.188], [3.025, 8.332, 7.938], [4.218, 8.385, 10.456], [5.278, 10.064, 7.0], [2.887, 10.556, 6.225], [0.442, 4.115, 8.782], [0.565, 1.865, 6.72], [1.058, 0.722, 0.599], [6.482, 8.734, 9.416], [4.867, 8.635, 4.196], [5.582, 7.091, 2.236], [7.896, 4.992, 6.749], [9.874, 3.015, 0.576], [9.352, 9.47, 0.242], [7.974, 7.25, 0.132], [8.816, 4.794, 9.403], [4.95, 2.18, 1.061], [6.287, 9.641, 1.348], [0.553, 6.741, 7.529], [7.715, 0.98, 0.272], [7.482, 8.116, 5.535], [2.563, 7.787, 5.03], [8.463, 3.625, 3.946], [2.651, 5.282, 6.671], [5.639, 3.377, 4.272], [7.477, 6.09, 3.992], [2.573, 6.18, 9.441], [7.055, 4.038, 1.727], [5.131, 5.67, 10.453], [4.41, 0.498, 9.734], [3.51, 10.383, 1.638], [9.969, 9.985, 5.757], [2.967, 3.285, 9.933], [1.904, 0.933, 9.031], [10.632, 6.848, 10.352], [2.52, 2.256, 1.998], [10.578, 4.84, 5.933], [1.319, 10.629, 3.817], [8.846, 7.358, 7.758], [10.268, 7.659, 5.144], [1.353, 4.864, 1.014], [3.497, 2.61, 6.989], [2.867, 7.328, 1.688], [1.913, 5.765, 3.83], [5.191, 7.31, 6.956], [5.391, 4.702, 7.069], [8.915, 1.671, 5.44], [6.9, 0.663, 3.165], [6.648, 2.981, 9.528]], "Sn": [[8.464, 8.689, 9.302], [9.757, 5.353, 7.707], [3.789, 6.924, 3.401], [1.746, 4.059, 2.835], [3.224, 5.153, 0.233], [5.971, 7.625, 0.35], [3.036, 1.401, 0.18], [10.361, 4.835, 0.01], [1.809, 2.777, 8.202], [4.002, 4.221, 5.67], [9.638, 7.617, 1.308], [3.937, 8.767, 6.119], [9.505, 0.797, 7.14], [8.632, 2.394, 9.962], [8.133, 10.455, 1.784], [4.352, 2.575, 2.935], [7.248, 2.107, 4.444], [6.551, 6.289, 5.872], [1.366, 7.761, 9.035], [1.181, 6.38, 5.616], [6.854, 3.462, 7.625], [10.524, 9.36, 3.809], [4.498, 0.984, 6.251]], "Zn": [[3.855, 6.34, 7.981], [6.855, 7.943, 3.508], [5.934, 3.974, 0.276], [10.103, 3.213, 5.021], [5.87, 0.569, 0.148], [1.446, 0.745, 5.434], [4.695, 9.508, 8.843], [5.075, 10.221, 2.982], [0.646, 1.209, 2.452]]}}, "structure_relaxed_by_dft": {"cubic_cell_side_angstrom": 10.726, "positions_angstrom": {"Ge": [[3.015, 8.866, 0.885], [8.018, 4.883, 2.811], [0.549, 10.637, 9.843], [9.001, 8.518, 6.314]], "O": [[9.7, 0.239, 2.838], [0.303, 2.884, 3.404], [4.795, 5.82, 4.738], [4.506, 0.942, 4.195], [0.03, 9.294, 8.698], [2.936, 3.196, 4.348], [1.683, 9.121, 10.488], [3.736, 4.651, 2.166], [6.28, 1.954, 6.373], [8.362, 9.879, 7.587], [9.435, 5.618, 1.9], [8.534, 8.617, 2.789], [0.477, 8.216, 2.341], [8.594, 2.524, 7.898], [9.92, 0.93, 9.177], [3.009, 8.319, 7.92], [4.222, 8.367, 10.429], [5.273, 10.035, 6.974], [2.868, 10.538, 6.206], [0.415, 4.106, 8.78], [0.563, 1.89, 6.706], [1.058, 0.728, 0.608], [6.495, 8.748, 9.406], [4.847, 8.607, 4.186], [5.575, 7.073, 2.223], [7.858, 4.985, 6.747], [9.845, 3.015, 0.588], [9.377, 9.483, 0.246], [7.99, 7.257, 0.131], [8.779, 4.812, 9.406], [4.96, 2.174, 1.063], [6.29, 9.614, 1.351], [0.533, 6.728, 7.515], [7.718, 0.968, 0.279], [7.46, 8.131, 5.511], [2.541, 7.765, 5.009], [8.454, 3.603, 3.928], [2.624, 5.263, 6.666], [5.638, 3.382, 4.267], [7.466, 6.078, 3.99], [2.565, 6.169, 9.424], [7.065, 4.033, 1.692], [5.127, 5.67, 10.426], [4.412, 0.516, 9.703], [3.509, 10.359, 1.629], [9.99, 9.978, 5.763], [2.971, 3.296, 9.92], [1.889, 0.937, 9.024], [10.638, 6.841, 10.343], [2.531, 2.26, 1.988], [10.534, 4.836, 5.919], [1.361, 10.608, 3.8], [8.809, 7.352, 7.741], [10.249, 7.647, 5.129], [1.348, 4.835, 1.011], [3.486, 2.593, 6.989], [2.874, 7.28, 1.655], [1.9, 5.742, 3.822], [5.187, 7.3, 6.944], [5.348, 4.69, 7.098], [8.892, 1.653, 5.433], [6.896, 0.642, 3.182], [6.625, 2.958, 9.524]], "Sn": [[8.478, 8.701, 9.284], [9.721, 5.35, 7.697], [3.786, 6.887, 3.386], [1.741, 4.038, 2.831], [3.215, 5.176, 0.247], [5.982, 7.614, 0.342], [3.033, 1.405, 0.166], [10.334, 4.834, 0.02], [1.802, 2.786, 8.197], [3.985, 4.207, 5.679], [9.651, 7.618, 1.309], [3.911, 8.744, 6.105], [9.504, 0.812, 7.129], [8.611, 2.394, 9.951], [8.131, 10.442, 1.801], [4.353, 2.576, 2.932], [7.232, 2.105, 4.446], [6.542, 6.296, 5.853], [1.364, 7.746, 9.005], [1.163, 6.365, 5.605], [6.821, 3.455, 7.629], [10.548, 9.347, 3.819], [4.483, 0.97, 6.241]], "Zn": [[3.875, 6.31, 7.985], [6.852, 7.937, 3.491], [5.89, 3.954, 0.28], [10.089, 3.195, 5.021], [5.87, 0.563, 0.145], [1.458, 0.792, 5.4], [4.7, 9.497, 8.826], [5.065, 10.191, 2.979], [0.646, 1.198, 2.445]]}}, "run_times": ["melt and quench on the learned potential PET-MAD-S 1.6 (with VASP's single points, to correct its pressure), 6 runs (99 atoms): 2,678 to 3,955 s each on 16 vCPUs (AMD EPYC, Intel Xeon).", "r²SCAN+rVV10 relaxation in VASP, 6 runs (99 atoms): 596 to 2,398 s each on 16 vCPUs (AMD EPYC, Intel Xeon).", "r²SCAN response to a field in VASP, 4 runs (99 atoms): 2,467 to 3,504 s each on 16 vCPUs (AMD EPYC).", "r²SCAN+rVV10 force constants in VASP, 4 runs (99 atoms): 1,335 to 2,168 s each on 16 vCPUs (AMD EPYC, Intel Xeon).", "r²SCAN+rVV10 elastic constants in VASP, 6 runs (99 atoms): 2,170 to 3,339 s each on 16 vCPUs (AMD EPYC, Intel Xeon).", "HSE06 levels in VASP, 4 runs (99 atoms): 314 to 563 s each on 16 vCPUs (AMD EPYC).", "r²SCAN optical spectrum in VASP, 4 runs (99 atoms): 1,595 to 3,776 s each on 16 vCPUs (AMD EPYC, Intel Xeon)."]}